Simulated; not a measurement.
{"formula": "SrPbBr2F2", "space_group": "P4mm", "property": "relaxed structure and formation energy", "method": {"name": "r²SCAN", "program": "dft", "known_error": "On oxides and halides in our tests, it missed measured formation enthalpies by 0.07 eV per atom and volumes by 1% on average. Its competing phases and elements may have used any of our builds. Put on one zero, their energies agreed within 0.13 meV per atom in nine of ten, but about one magnetic run in fifty ended in another state."}, "notes": ["A learned potential took the relaxation's first steps, and DFT finished it. No distortion of lower symmetry was looked for, except any that an order of spins or orbitals brings, so the crystal may be unstable against one.", "The values with spin–orbit coupling rest on a further run, with no atom moved. All the others leave it out. In our tests on four compounds of Pb, formation energies lay 0.12 eV per atom below measured enthalpies on average without the coupling, and 0.03 below with it.", "The hull is built from a list of measured and predicted phases of these elements, in the same method. Most of those were relaxed by a learned potential and then loosely by DFT, which in a few left the potential's cell as it was.", "Without spin–orbit coupling, which lowers free atoms of Tl, Pb, Bi and Po, the cohesive energy is too high.", "A label such as Br1 counts that element's sites, in the structure's order.", "Our list of phases has no other structure of this formula, so none was compared.", "Without spin–orbit coupling, the gap in r²SCAN of a halide of Tl or Pb is typically about 10% too narrow.", "With spin–orbit coupling a gap in r²SCAN is usually too narrow, so it needn't be nearer the real one than the gap without."], "values": {"formation_energy_eV_per_atom": -2.625, "energy_above_hull_meV_per_atom": 30, "cohesive_energy_eV_per_atom": 4.13, "band_gap_eV": 3.76, "gap_is_direct": false, "least_direct_gap_eV": 3.8, "density_g_per_cm3": 6.13, "volume_Å3_per_atom": 22.22, "magnetic_order": "none", "formation_energy_with_spin_orbit_eV_per_atom": -2.565, "band_gap_with_spin_orbit_eV": 3.25, "least_direct_gap_with_spin_orbit_eV": 3.33, "dimensions_of_bonding": 3, "is_polar": true, "nearest_neighbours_Å": {"Sr–F": 2.5, "Pb–F": 2.56, "Pb–Br": 3.2, "Sr–Br": 3.23}, "neighbours": {"Sr": "4 F at 2.50 Å and 5 Br (4 at 3.23 and 1 at 3.55 Å) [1 more Br at 3.99 Å]", "Pb": "4 F at 2.56 Å and 5 Br (4 at 3.20 and 1 at 3.46 Å) [1 more Br at 4.08 Å]", "Br1": "4 Pb at 3.20 Å and 1 Sr at 3.55 Å", "Br2": "4 Sr at 3.23 Å and 1 Pb at 3.46 Å", "F": "2 Sr at 2.50 Å and 2 Pb at 2.56 Å"}, "lowest_mixture_of_other_formulas": [{"formula": "SrF2", "space_group": "Fm-3m", "share_of_atoms": 0.5, "formation_energy_eV_per_atom": -4.24, "structure_is_from": "the Materials Project"}, {"formula": "PbBr2", "space_group": "C2/c", "share_of_atoms": 0.5, "formation_energy_eV_per_atom": -1.07, "structure_is_from": "our own calculations"}], "energy_above_that_mixture_meV_per_atom": 30}, "structure": {"cell": {"a": 4.204, "c": 7.543}, "sites": [["Sr", "1a", 0, 0, 0], ["Pb", "1b", 0.5, 0.5, 0.373], ["Br", "1a", 0, 0, 0.5296], ["Br", "1b", 0.5, 0.5, 0.8322], ["F", "2c", 0.5, 0, 0.1784]], "relaxed_in": "r²SCAN", "before_relaxation": {"source": "a calculated one from the Open Quantum Materials Database", "space_group": "P4mm", "cell": {"a": 4.209, "c": 7.351}, "sites": [["Sr", "1a", 0, 0, 0], ["Pb", "1b", 0.5, 0.5, 0.3864], ["Br", "1a", 0, 0, 0.5405], ["Br", "1b", 0.5, 0.5, 0.8313], ["F", "2c", 0.5, 0, 0.1826]]}}, "notes_on_the_results": {"notes": ["Through its 5 Br and 4 F, Sr shares faces with 4 Sr, edges with 8 Pb, and corners with 4 Sr. Through its 5 Br and 4 F, Pb shares faces with 4 Pb, edges with 8 Sr, and corners with 4 Pb.", "The formation energy is relative to fcc Sr (ferromagnetic in r²SCAN, unlike the real metal; the moments lower that metal by about 8 meV per Sr atom), fcc Pb, solid Br₂ and F₂ molecules.", "The PbBr₂ in the mixture lies 8 meV per atom below a measured form, which is in space group Pnma (COD 9009196).", "No moments survive from a start with parallel spins.", "The band gap is indirect, from a point near k = (0.12, 0, 0.5) to Z. At their nearest, the two edges' k-points lie 0.19 Å⁻¹ apart. The least direct gap lies at Z. Here k is in the reciprocal axes of the conventional cell."]}, "run_times": {"relaxation_and_ground_state": ["The learned potential PET-MAD, first guess at the structure, which DFT may not use (6 atoms): 15 s on 4 vCPUs (Intel Xeon).", "r²SCAN single point, 2 runs (6 atoms): 3 s (75 k-points) and 8 s (64 k-points, spin-polarised) on 4 vCPUs (Intel Xeon).", "r²SCAN relaxation, 2 runs (6 atoms): 9 s (294 k-points, 2 steps) and 11 s (64 k-points, 7 steps) on 4 vCPUs (Intel Xeon).", "r²SCAN single point with band energies, 3 runs (6 atoms, 64 k-points): from 4 s (bands at 13 k-points) to 9 s (bands at 64 k-points) on 4 vCPUs (Intel Xeon), summing to 20 s.", "r²SCAN+SOC single point with band energies (6 atoms, 75 k-points, bands at 11 k-points): 10 s on 4 vCPUs (Intel Xeon).", "r²SCAN+SOC single point with band energies (6 atoms, 75 k-points, with a search for the band edges over many further k-points): 7 s on 16 vCPUs (Intel Xeon).", "Together these used 6.9 vCPU-minutes."]}}